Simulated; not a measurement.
{"formula": "Pt3Cu5", "space_group": "Cmmm", "property": "plasma frequency and Fermi velocity", "method": {"name": "r²SCAN", "program": "The DFT code and BoltzTraP2 26.3.1", "known_error": "In our tests on 28 metals, its plasma frequencies missed the measured ones by 13% in the median and were mostly too high, most of all in the magnets Fe and FeSn, at 1.7 and 2.6 times the measured."}, "notes": ["BoltzTraP2 interpolated the bands from 2172 irreducible k-points. The sums over the Fermi surface are at 300 K, without spin–orbit coupling. The plasma frequency is Drude's, unscreened. All electrons are taken to have one mean free path λ, which isn't calculated. Correlations that make electrons heavier are left out."], "structure": {"cell": {"a": 7.248, "b": 7.577, "c": 3.795}, "sites": [["Pt", "2a", 0, 0, 0], ["Pt", "4j", 0, 0.2601, 0.5], ["Cu", "2b", 0.5, 0, 0], ["Cu", "4e", 0.25, 0.25, 0], ["Cu", "4h", 0.2494, 0, 0.5]], "relaxed_in": "r²SCAN", "starting_structure": "a calculated one from the Alexandria database"}, "values": {"plasma_frequency_eV": 5.98, "rms_fermi_velocity_1e5_m_per_s": 6.37, "resistivity_times_mean_free_path_1e-16_ohm_m2": 9.43, "lowest_plasma_frequency_eV": 5.66, "highest_plasma_frequency_eV": 6.5, "resistivity_times_mean_free_path_along_best_axis_1e-16_ohm_m2": 8.15, "resistivity_times_mean_free_path_along_worst_axis_1e-16_ohm_m2": 11.2}, "ground_state": {"method": "r²SCAN", "program": "dft", "energy_above_hull_meV_per_atom": 18, "magnetic_order": "none"}, "notes_on_the_results": {"notes": ["The plasma frequency is 6.50 eV along c, 5.74 along b and 5.66 along a, with a root mean square of 5.98. On their own k-mesh, these sums have 0.44 states per eV and atom at the Fermi level.", "The resistivity times λ is 8.15 × 10⁻¹⁶ Ω m² along c, 9.43 along b and 11.2 along a, with a harmonic mean of 9.43."]}, "run_times": {"this_property": ["r²SCAN single point with band energies (8 atoms, 448 k-points, bands at 128 k-points): 19 s on 4 vCPUs (AMD EPYC).", "r²SCAN single point with band energies, 8 runs (8 atoms, 448 k-points): from 10 s (bands at 320 k-points) to 18 s (bands at 819 k-points) on 16 vCPUs (AMD EPYC), summing to 1.7 min.", "BoltzTraP2, band interpolation and Boltzmann transport, 4 runs (8 atoms, 9 bands): from 17 s (325 irreducible k-points) to 43 s (2,172 irreducible k-points) on 4 vCPUs (AMD EPYC), summing to 99 s.", "Together these used 36 vCPU-minutes."]}}